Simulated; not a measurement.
{"formula": "Ba2MgP2", "space_group": "Cmc2_1", "property": "dielectric response", "method": {"name": "r²SCAN perturbation theory for the field, and r²SCAN+rVV10 finite displacements for the vibrations, at 0 K", "program": "dft", "known_error": "In our tests against measurements, in r²SCAN, electronic permittivities of main-group and closed-shell compounds were typically 4% too high (65 crystals), and static ones under 20 were 4% off (85, mostly measured at room temperature)."}, "notes": ["In our tests on crystals that have gaps under 1.5 eV and no Pb or Bi, the electronic permittivity was up to 40% off.", "The indices and the reflectance, at normal incidence, hold well below the gap and above the vibrations, and the polarisability is by Clausius and Mossotti's relation. A single permittivity is a mean over directions, and the single index and the reflectance follow from the mean electronic permittivity. The principal indices are listed lowest first, and the birefringence is their spread.", "Tensors have x along a and y in the plane of a and b, and a Born tensor is that of the atom at its site's listed position, with a row for each direction of the field. An element's sites are numbered in the structure's order.", "The listed frequencies are harmonic, at Γ and transverse, with each degenerate set given once. Stability away from Γ wasn't calculated.", "The static permittivity is for a cell that keeps its shape, so it leaves out any part from a piezoelectric strain.", "The remaining notes are on the crystal's structure and ground state.", "The gap in r²SCAN+rVV10 is typically 20 to 30% too narrow, by our tests."], "caution": "Some of these results are doubtful; see the notes after them.", "values": {"static_permittivity": 15.6, "electronic_permittivity": 7.56, "ionic_permittivity": 8.0, "refractive_index": 2.75, "principal_refractive_indices": [2.685, 2.762, 2.799], "birefringence": 0.113, "reflectance_below_the_gap": 0.218, "electronic_polarisability_Å3_per_formula_unit": 24.7, "static_permittivity_tensor": [[15.4, 0, 0], [0, 15.8, 0], [0, 0, 15.5]], "electronic_permittivity_tensor": [[7.63, 0, 0], [0, 7.21, 0], [0, 0, 7.83]], "born_charges_e": [{"site": "Ba1", "mean": 2.3, "tensor": [[2.46, 0, 0], [0, 1.65, -0.07], [0, -0.07, 2.8]]}, {"site": "Ba2", "mean": 2.47, "tensor": [[2.35, 0, 0], [0, 2.97, -0.58], [0, -0.61, 2.11]]}, {"site": "Mg", "mean": 1.77, "tensor": [[2.02, 0, 0], [0, 1.59, -0.06], [0, 0.09, 1.72]]}, {"site": "P1", "mean": -3.23, "tensor": [[-3.36, 0, 0], [0, -3.22, -0.08], [0, -0.08, -3.12]]}, {"site": "P2", "mean": -3.32, "tensor": [[-3.46, 0, 0], [0, -2.99, 0.41], [0, 0.04, -3.5]]}], "infrared_active_frequencies_cm-1": [65, 70, 74, 82, 89, 106, 118, 145, 153, 156, 165, 190, 192, 195, 206, 230, 240, 243, 248, 269, 287, 288], "permittivity_that_each_adds": [0.1, 0.02, 0.04, 0.0, 0.0, 0.11, 0.03, 1.93, 1.09, 0.67, 0.29, 0.07, 0.74, 0.27, 0.71, 0.01, 0.57, 0.11, 0.26, 0.29, 0.03, 0.66], "other_optical_frequencies_cm-1": [62, 84, 152, 192, 288], "highest_polar_longitudinal_frequency_cm-1": 335}, "structure": {"cell": {"a": 4.468, "b": 16.898, "c": 8.002}, "sites": [["Ba", "4a", 0, 0.0445, 0], ["Ba", "4a", 0, 0.2033, 0.3273], ["Mg", "4a", 0, 0.4074, 0.1397], ["P", "4a", 0, 0.1674, 0.7097], ["P", "4a", 0, 0.4458, 0.8061]], "relaxed_in": "r²SCAN+rVV10", "starting_structure": "a calculated one, made by putting other elements into a structure from the Materials Project or the Crystallography Open Database and relaxing it with the learned potential PET-OMat"}, "ground_state": {"method": "r²SCAN+rVV10", "program": "dft", "energy_above_hull_meV_per_atom": 0, "magnetic_order": "none"}, "notes_on_the_results": {"notes": ["The least direct gap is only 1.41 eV in r²SCAN+rVV10, whose gaps are usually too narrow, so the electronic permittivity and the figures that grow with it may be too large. In our tests r²SCAN's ε∞ was 7% above measurement in GaAs, but 29% in Cu₂O, whose band edge has d states.", "Of the 8.00 that the ions add to the mean permittivity, 1.93 comes from the vibration at 145 cm⁻¹ (kinetic energy 68% P, 18% Ba and 13% Mg), 1.09 from that at 153 cm⁻¹ (53% P, 26% Mg and 22% Ba) and 0.74 from that at 192 cm⁻¹ (92% P). The lowest vibration that adds 0.1 or more is at 106 cm⁻¹ (95% Ba), and adds 0.11. The polar vibrations' mean frequency, weighted by what each adds and taken over inverse squares, is 170 cm⁻¹. That leaves out those under 70 cm⁻¹, which together add only 0.10.", "The lowest optical vibration's kinetic energy is 98% Ba, and the highest one's 64% Mg and 35% P."]}, "run_times": {"this_property": ["r²SCAN+rVV10 finite-difference Γ-point phonons with their ground state (10 atoms, 80 k-points): 95 s on 16 vCPUs (AMD EPYC).", "r²SCAN DFPT permittivity and Born charges with their ground state (10 atoms, 80 k-points, further k-points of its own for the field's response): 37 s on 16 vCPUs (AMD EPYC).", "Together these used 35 vCPU-minutes."]}}